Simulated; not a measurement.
{"material": "amorphous Si₅₅B₃₆Al₉ oxide", "family": "silicate glasses and oxynitrides", "design": {"base": "Si", "second": "B", "second_percent": 36, "third": "Al", "third_percent": 9, "fourth": null, "fourth_percent": 0, "nitrogen": 0}, "nominal_atomic_percent": {"Al": 3.24, "B": 12.97, "O": 63.96, "Si": 19.82}, "method": "One cell of this glass, which learned potentials quenched from the melt and DFT then relaxed. One cell's values scatter about the glass's. Springs kept the hot anions from pairing. So fast a quench leaves more disorder than a real glass has, and the composition may really crystallise or unmix. VASP then calculated the cells in r²SCAN+rVV10 at one k-point, without spin. A cell counts as relaxed if no force is over 0.15 eV/Å. A learned potential proposes how the ions follow a strain or a field, and directions in which it slides are pinned. That can leave one cell's modulus a fifth too high. The moduli are Voigt's averages, an upper bound. Neighbours are counted within 1.32 times the cation's usual distance to its three nearest anions, and their means are over the cations. The mean bond length averages each kind of bond's median. The formation energy is from the elements' crystals and molecules, whose runs had their own cutoff and k-meshes, with no correction. The electrons' responses are plain r²SCAN's. The spectrum is of independent electrons on a finer mesh, with the empty bands raised by HSE06's shift. Tauc's line is fitted where α is 30,000 to 200,000 per cm, and no gap is given where it ends well below the cells' lowest transitions. The index is at 633 nm, from ε∞ in a finite field, with that spectrum's dispersion.", "check_against_measurements": {"summary": "Against measurements on dense films and bulk glasses of oxides and oxynitrides, this method's mean error, and its root-mean-square error in a change, were: density 1% low and 5% (45 cases); Young's modulus 18% low and 21% (29 cases); index 1% high and 3% (34 cases); dielectric constant κ 3% low and 37% (76 cases); Tauc gap 13% low and 23% (31 cases, and 1 with no value). Over amorphous materials of all sorts, they were 1% high and 2% for 50 bond lengths, and 1% high and 13% for 53 coordination numbers. No formation energy or thermal conductivity was compared.", "properties": {"density": {"bar": "met", "least_change_taken_as_resolved": "12%"}, "Young's modulus": {"bar": "missed, with an error in a change of 21% (23% among films), against a bar of 11% and 64% for predicting no change", "least_change_taken_as_resolved": "26%"}, "refractive index": {"bar": "missed, with an error in a change of 4.1% among films, against a bar of 3.5% and 19% for predicting no change", "least_change_taken_as_resolved": "7%"}, "dielectric constant κ": {"bar": "missed, with an error in a change of 37% (45% among films), against a bar of 15% and 90% for predicting no change", "least_change_taken_as_resolved": "57%"}, "Tauc gap": {"bar": "missed, with an error in a change of 23%, against a bar of 9% and 39% for predicting no change", "least_change_taken_as_resolved": "26%"}, "mean bond length": {"bar": "missed, with an error in a change of 2.7% among films, against a bar of 2% and 22% for predicting no change", "least_change_taken_as_resolved": "4%"}, "mean coordination number": {"bar": "missed, with an error in a change of 13% (15% among films), against a bar of 10% and 69% for predicting no change", "least_change_taken_as_resolved": "17%"}}}, "atoms_in_the_cell": {"Al": 3, "B": 13, "O": 64, "Si": 20}, "density_g_per_cm3": 2.115, "youngs_modulus_gpa": 40.461, "mean_coordination": 3.639, "mean_bond_length_angstrom": 1.556, "formation_energy_ev_per_atom": -2.824, "bulk_modulus_gpa": 25.869, "shear_modulus_gpa": 16.324, "failures": [], "structure_from_the_learned_potential": {"cubic_cell_side_angstrom": 11.249, "positions_angstrom": {"Al": [[8.056, 9.934, 4.822], [3.322, 1.199, 5.664], [9.008, 9.577, 2.251]], "B": [[6.631, 1.287, 11.172], [8.686, 5.619, 2.14], [6.245, 10.139, 2.476], [8.002, 7.878, 6.667], [10.284, 1.704, 10.434], [6.151, 6.904, 5.445], [10.191, 3.132, 1.223], [1.299, 8.214, 6.541], [1.884, 9.18, 1.254], [4.802, 6.401, 1.48], [6.54, 6.15, 3.159], [1.226, 6.831, 1.648], [1.338, 10.596, 6.017]], "O": [[6.194, 4.11, 10.595], [9.563, 5.856, 3.169], [3.31, 0.494, 9.809], [2.389, 2.659, 5.869], [5.42, 6.737, 2.639], [0.725, 7.198, 7.262], [4.819, 7.051, 5.238], [0.797, 4.495, 7.06], [5.563, 11.006, 8.23], [7.431, 1.248, 10.126], [0.29, 6.807, 0.664], [7.709, 5.99, 9.446], [0.176, 3.665, 1.402], [10.114, 5.728, 8.358], [4.559, 5.085, 1.203], [6.911, 1.688, 1.16], [2.436, 7.971, 5.801], [5.775, 4.795, 8.109], [5.754, 0.083, 2.869], [0.752, 9.847, 0.913], [8.674, 7.883, 7.859], [9.633, 10.233, 3.843], [7.346, 5.43, 2.319], [6.761, 7.265, 6.607], [8.511, 8.51, 5.604], [9.377, 8.067, 1.619], [3.262, 4.069, 7.85], [6.92, 6.372, 4.439], [4.013, 5.439, 9.937], [0.209, 4.268, 4.001], [10.281, 5.924, 5.728], [2.351, 3.254, 2.773], [1.877, 7.997, 1.941], [3.835, 3.014, 10.872], [6.929, 10.787, 5.783], [0.568, 0.006, 5.064], [5.31, 0.757, 10.906], [3.857, 6.632, 7.614], [4.816, 9.48, 10.231], [9.469, 10.758, 1.093], [0.125, 0.55, 2.488], [9.154, 5.651, 0.852], [7.289, 2.102, 3.694], [9.298, 2.993, 2.255], [9.65, 7.515, 10.265], [7.391, 9.641, 3.095], [1.62, 5.717, 2.318], [2.51, 11.079, 6.406], [5.752, 9.457, 1.423], [3.203, 0.955, 3.924], [4.855, 2.518, 2.604], [8.939, 3.874, 4.738], [9.75, 1.455, 4.388], [3.112, 9.666, 0.892], [8.009, 3.487, 8.8], [3.043, 1.183, 1.263], [0.764, 9.448, 6.544], [4.429, 7.367, 0.586], [2.819, 5.32, 5.586], [5.003, 1.308, 6.232], [7.516, 1.304, 7.517], [9.762, 1.522, 9.17], [11.238, 0.849, 10.959], [9.805, 2.712, 11.22]], "Si": [[8.823, 2.605, 3.759], [11.138, 5.826, 7.112], [1.086, 4.219, 2.638], [4.226, 5.249, 8.347], [4.648, 4.415, 10.996], [8.204, 1.896, 8.842], [11.032, 11.144, 1.011], [3.301, 1.958, 2.722], [9.036, 6.78, 8.967], [3.458, 6.746, 6.036], [9.948, 7.05, 0.525], [6.226, 0.508, 6.86], [6.186, 1.631, 2.633], [4.743, 10.943, 9.572], [6.943, 4.607, 9.219], [4.511, 8.967, 0.504], [10.067, 5.004, 4.442], [2.29, 4.074, 6.537], [3.696, 1.446, 11.088], [10.726, 0.248, 3.955]]}}, "structure_relaxed_by_dft": {"cubic_cell_side_angstrom": 11.238, "positions_angstrom": {"Al": [[8.068, 9.928, 4.809], [3.317, 1.197, 5.644], [9.028, 9.552, 2.253]], "B": [[6.608, 1.292, 11.148], [8.691, 5.602, 2.125], [6.266, 10.131, 2.454], [8.0, 7.863, 6.666], [10.268, 1.702, 10.438], [6.156, 6.862, 5.439], [10.161, 3.146, 1.234], [1.303, 8.206, 6.525], [1.922, 9.183, 1.276], [4.79, 6.391, 1.475], [6.538, 6.13, 3.143], [1.253, 6.832, 1.669], [1.336, 10.6, 6.016]], "O": [[6.162, 4.119, 10.602], [9.546, 5.844, 3.172], [3.292, 0.478, 9.78], [2.372, 2.645, 5.849], [5.414, 6.723, 2.636], [0.737, 7.19, 7.256], [4.822, 7.013, 5.233], [0.791, 4.49, 7.054], [5.549, 11.025, 8.199], [7.396, 1.241, 10.094], [0.335, 6.818, 0.66], [7.703, 5.993, 9.465], [0.162, 3.675, 1.411], [10.1, 5.718, 8.356], [4.503, 5.08, 1.211], [6.898, 1.691, 1.147], [2.444, 7.966, 5.787], [5.763, 4.812, 8.122], [5.766, 0.08, 2.852], [0.791, 9.863, 0.959], [8.67, 7.875, 7.863], [9.65, 10.212, 3.84], [7.342, 5.435, 2.275], [6.767, 7.233, 6.599], [8.503, 8.504, 5.601], [9.4, 8.043, 1.625], [3.262, 4.053, 7.827], [6.919, 6.315, 4.432], [3.96, 5.42, 9.93], [0.197, 4.252, 4.02], [10.272, 5.94, 5.727], [2.329, 3.234, 2.776], [1.908, 7.997, 1.967], [3.815, 2.993, 10.864], [6.939, 10.786, 5.76], [0.562, 0.04, 5.075], [5.284, 0.752, 10.891], [3.833, 6.623, 7.605], [4.832, 9.468, 10.19], [9.481, 10.741, 1.099], [0.122, 0.586, 2.499], [9.199, 5.625, 0.847], [7.244, 2.134, 3.691], [9.269, 3.024, 2.274], [9.663, 7.511, 10.26], [7.408, 9.635, 3.088], [1.609, 5.714, 2.353], [2.516, 11.072, 6.409], [5.796, 9.456, 1.384], [3.195, 0.932, 3.911], [4.822, 2.501, 2.563], [8.917, 3.876, 4.762], [9.696, 1.444, 4.384], [3.153, 9.656, 0.894], [7.985, 3.488, 8.808], [2.995, 1.158, 1.251], [0.758, 9.439, 6.518], [4.466, 7.359, 0.56], [2.803, 5.307, 5.572], [4.999, 1.32, 6.19], [7.509, 1.323, 7.49], [9.742, 1.516, 9.173], [0.001, 0.86, 10.961], [9.773, 2.7, 11.229]], "Si": [[8.786, 2.617, 3.766], [11.125, 5.825, 7.111], [1.074, 4.214, 2.653], [4.206, 5.242, 8.343], [4.607, 4.405, 10.995], [8.192, 1.896, 8.829], [11.043, 11.147, 1.025], [3.272, 1.937, 2.707], [9.031, 6.773, 8.974], [3.453, 6.729, 6.021], [9.981, 7.033, 0.527], [6.224, 0.524, 6.827], [6.167, 1.636, 2.616], [4.733, 10.933, 9.54], [6.927, 4.613, 9.236], [4.547, 8.958, 0.481], [10.047, 5.003, 4.453], [2.277, 4.058, 6.522], [3.659, 1.427, 11.069], [10.712, 0.265, 3.962]]}}, "run_times": ["melt and quench on the learned potential PET-MAD-S 1.6 (with VASP's single points, to correct its pressure), 6 runs (97 to 100 atoms): 3,544 to 7,635 s each on 4 vCPUs (AMD EPYC, Intel Xeon).", "r²SCAN+rVV10 relaxation in VASP, 6 runs (97 to 100 atoms): 315 to 943 s each on 16 vCPUs (AMD EPYC).", "r²SCAN response to a field in VASP, 4 runs (97 to 100 atoms): 749 to 1,608 s each on 16 vCPUs (AMD EPYC, Intel Xeon).", "r²SCAN response to a field in VASP (again, by damped steps, as the Born charges had missed their sum rule), 3 runs (100 atoms): 1,914 to 2,230 s each on 16 vCPUs (AMD EPYC).", "r²SCAN+rVV10 force constants in VASP, 4 runs (97 to 100 atoms): 461 to 818 s each on 16 vCPUs (AMD EPYC, Intel Xeon).", "r²SCAN+rVV10 elastic constants in VASP, 5 runs (97 to 100 atoms): 682 to 1,309 s each on 16 vCPUs (AMD EPYC, Intel Xeon).", "HSE06 levels in VASP, 4 runs (97 to 100 atoms): 123 to 192 s each on 16 vCPUs (AMD EPYC, Intel Xeon).", "r²SCAN optical spectrum in VASP, 4 runs (97 to 100 atoms): 514 to 651 s each on 16 vCPUs (AMD EPYC).", "r²SCAN+rVV10 elastic constants in VASP, with no result: 923 s on 16 vCPUs (AMD EPYC)."]}